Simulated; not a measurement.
{"formula": "C14H12Cl4Sn", "space_group": "C2/c", "property": "band gap", "method": {"name": "HSE06, without phonons or spin–orbit coupling, but for the values that name the coupling", "program": "dft", "known_error": ""}, "notes": ["The change that spin–orbit coupling makes to the gap is from HSE06 made self-consistent with it.", "Coordinates of k are in the reciprocal axes of the conventional cell."], "structure": {"cell": {"a": 26.103, "b": 4.684, "c": 13.264, "beta": 112.88}, "sites": [["Sn", "4e", 0, 0.0186, 0.25], ["C", "8f", 0.0712, 0.144, 0.7217], ["C", "8f", 0.1122, 0.2291, 0.141], ["C", "8f", 0.1132, 0.0787, 0.233], ["C", "8f", 0.1516, 0.4356, 0.1485], ["C", "8f", 0.1559, 0.1464, 0.3333], ["C", "8f", 0.1934, 0.4984, 0.2495], ["C", "8f", 0.1956, 0.3528, 0.3424], ["H", "8f", 0.0523, 0.225, 0.6383], ["H", "8f", 0.0796, 0.1795, 0.0623], ["H", "8f", 0.0869, 0.3211, 0.7787], ["H", "8f", 0.1493, 0.4497, 0.5759], ["H", "8f", 0.2242, 0.3392, 0.7567], ["H", "8f", 0.2278, 0.4, 0.4215], ["Cl", "8f", 0.0349, 0.3565, 0.3977], ["Cl", "8f", 0.1604, 0.0351, 0.9509]], "relaxed_in": "r²SCAN+rVV10", "starting_structure": "a measured one from the Crystallography Open Database"}, "values": {"band_gap_eV": 3.73, "gap_type": "indirect", "valence_top_at": "zone-boundary point k = (0.5, 0.5, 0)", "conduction_bottom_at": "zone-boundary point k = (1, 0, 0)", "least_direct_gap_eV": 4.04, "least_direct_gap_at": "zone-boundary point k = (0.5, 0.5, 0)", "band_gap_with_spin_orbit_eV": 3.73, "least_direct_gap_with_spin_orbit_eV": 4.05}, "ground_state": {"method": "r²SCAN+rVV10", "program": "dft", "energy_above_hull_meV_per_atom": 167, "band_gap_eV": 3.05, "band_gap_with_spin_orbit_eV": 3.06, "magnetic_order": "none"}, "run_times": {"this_property": ["HSE06 single point with band energies, 2 runs (62 atoms, 10 k-points): 49 s (bands at 4 k-points) and 56 s (bands at 3 k-points) on 32 vCPUs (Intel Xeon).", "HSE06+SOC single point with band energies (62 atoms, 10 k-points, bands at 3 k-points): 5.0 min on 32 vCPUs (Intel Xeon).", "Together these used 3.6 vCPU-hours."]}}